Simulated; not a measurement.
{"formula": "Nb2Cr4Ge3C3", "space_group": "C2/c", "property": "altermagnetism and spin splitting", "method": {"name": "r²SCAN", "program": "The DFT code and BoltzTraP2 26.3.1", "known_error": "Its classing of a given order agreed with a second analysis for all 137 antiferromagnets in our tests, and r²SCAN overstated the largest splitting by 40% in the one metal that we set against photoemission (Yang et al., arXiv:2405.12575)."}, "notes": ["The remaining notes are on the crystal's structure and ground state.", "r²SCAN puts the magnetic metals Cr, Fe and Co too low in energy beside many of their compounds, so one that has been made can seem unstable, most of all where that element is among its competing phases.", "r²SCAN can give a metal moments that are too large, or that the real one lacks, and can choose the wrong order."], "caution": "The crystal's structure or ground state is in some doubt; see the notes after the results.", "values": {"is_altermagnet": true, "largest_spin_moment_within_a_sphere_μB": 1.94, "wave_type": "d", "mean_splitting_in_the_top_1_eV_of_filled_states_eV": 0.021, "mean_splitting_in_the_bottom_1_eV_of_empty_states_eV": 0.025, "largest_splitting_in_those_filled_states_eV": 0.181, "largest_spin_polarisation_of_a_current_percent": 10, "is_clearly_below_other_sorts_of_order": false, "best_other_order_less_best_altermagnet_meV_per_magnetic_atom": null}, "structure": {"cell": {"a": 9.228, "b": 5.326, "c": 12.498, "beta": 104.25}, "sites": [["Nb", "8f", 0.0498, 0.0834, 0.8988], ["Cr", "8f", 0.1115, 0.416, 0.0852], ["Cr", "8f", 0.2219, 0.4167, 0.4149], ["Ge", "4e", 0, 0.5404, 0.25], ["Ge", "8f", 0.1882, 0.105, 0.25], ["C", "4c", 0.25, 0.25, 0], ["C", "8f", 0.0849, 0.2544, 0.5001]], "relaxed_in": "r²SCAN", "starting_structure": "a calculated one from the Open Quantum Materials Database"}, "ground_state": {"method": "r²SCAN", "program": "dft", "energy_above_hull_meV_per_atom": 26, "magnetic_order": "antiferromagnetic"}, "notes_on_the_results": {"notes": ["In the calculated order, spins are opposed in all of the Cr2–Cr2 pairs at 2.72 Å and in all of the Cr1–Cr1 pairs at 2.72 Å. An element's sites are numbered as they come in the structure. The real crystal's pattern can be another.", "It is an altermagnet, of d-wave type. No translation or inversion takes one spin's atoms to the other's, but a glide reflection does. So the two spins' bands are split, with a sign that changes across two surfaces through Γ. Of the orders that were searched, the best that isn't an altermagnet came out no higher than it. That compares the best order of each sort on the structure and k-points of the search's rougher runs, and so leaves out what each gains by relaxing. An order that alternates from cell to cell is no altermagnet. For each of the 5 distinct ways to double the cell, the one that is most like this order was also run, with no atom moved from this order's own relaxed structure. The lowest of those, which alternates across the (110) planes, lies 31 meV per Cr higher.", "The splittings leave out spin–orbit coupling, and are between each band and the same band of the other spin at its k-point. A mean splitting is over a mesh of 251 k-points that is skewed to keep off the planes where symmetry allows no splitting. The largest splitting found in the top 1 eV of the filled states is 0.18 eV, between −0.08 and +0.10 eV from the Fermi level, at a point near k = (0.68, 0.38, −0.7). Bands are paired in order of energy, which understates a splitting where they cross. By BoltzTraP2, at 300 K and with one relaxation time for both spins, a current is polarised by up to 10%, one way roughly along [1 3 −1] and the other way roughly along [1 −3 −1]. Here k is in the reciprocal axes of the conventional cell.", "The remaining notes are on the crystal's structure and ground state.", "In its magnetic order, a distortion shifts atoms by up to 0.02 Å, which is averaged out in the structure that is given."]}, "run_times": {"this_property": ["r²SCAN single point with band energies (24 atoms, 320 k-points, bands at 125 k-points, spin-polarised): 4.0 min on 16 vCPUs (Intel Xeon).", "BoltzTraP2, band interpolation and Boltzmann transport for one spin (24 atoms, 11 bands, 391 irreducible k-points): 2 s on 16 vCPUs (Intel Xeon).", "r²SCAN single point, 6 runs (spin-polarised): from 3.1 min (24 atoms, 192 k-points) to 5.9 min (48 atoms, 96 k-points) on 16 vCPUs (Intel Xeon), summing to 27 min.", "Together these used 8.3 vCPU-hours."]}}